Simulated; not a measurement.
{"formula": "CrFe2Ni", "space_group": "Cmm2", "property": "relaxed structure and formation energy", "method": {"name": "r²SCAN", "program": "dft", "known_error": "On magnetic metals in our tests, it missed measured formation enthalpies by 0.08 eV per atom and volumes by 2% on average. Its competing phases and elements may have used any of our builds. Put on one zero, their energies agreed within 0.13 meV per atom in nine of ten, but about one magnetic run in fifty ended in another state."}, "notes": ["A learned potential took the relaxation's first steps, and DFT finished it. No distortion of lower symmetry was looked for, except any that an order of spins or orbitals brings, so the crystal may be unstable against one.", "The hull is built from a list of measured and predicted phases of these elements, in the same method. Most of those were relaxed by a learned potential and then loosely by DFT, which in a few left the potential's cell as it was.", "In our tests the cohesive energies of 22 transition metals missed by 0.4 eV per atom on average, and a compound carries its elements' errors in proportion.", "The states at the Fermi level are averaged over about 0.1 eV.", "A label such as Fe1 counts that element's sites, in the structure's order.", "The formation energy is relative to antiferromagnetic bcc Cr, ferromagnetic bcc Fe and ferromagnetic fcc Ni.", "r²SCAN puts the magnetic metals Cr, Fe and Co too low in energy beside many of their compounds, so one that has been made can seem unstable, most of all where that element is among its competing phases. In our tests, the formation energies of CoSb, Co₂P, Zr₂Co, HfCo₂, FeGe, FeSi and Cr₃Si lay about 0.1 to 0.2 eV per atom above measured ones, but those of Pt's alloys with Cr or Fe (CrPt₃, FePt, FePt₃ and Fe₃Pt) lay about as far below.", "r²SCAN can give a metal moments that are too large, or that the real one lacks, and can choose the wrong order."], "values": {"formation_energy_eV_per_atom": 0.13, "energy_above_hull_meV_per_atom": 189, "cohesive_energy_eV_per_atom": 4.24, "band_gap_eV": 0.0, "states_at_fermi_level_per_eV_per_atom": 0.74, "unenhanced_sommerfeld_coefficient_mJ_per_K2_per_mol_of_atoms": 1.74, "density_g_per_cm3": 8.18, "volume_Å3_per_atom": 11.29, "magnetic_order": "ferrimagnetic", "kind_of_order_is_decided_in_this_method": true, "net_moment_μB_per_formula_unit": 5.32, "dimensions_of_bonding": 3, "is_polar": true, "nearest_neighbours_Å": {"Cr–Ni": 2.42, "Fe–Fe": 2.44}, "neighbours": {"Cr": "4 Ni (2 at 2.42 and 2 at 2.69 Å), 6 Cr (4 at 2.44 and 2 at 3.01 Å) and 4 Fe (2 at 2.51 and 2 at 2.78 Å)", "Fe1": "8 Fe (4 at 2.44, 2 at 2.50 and 2 at 2.77 Å) and 4 Ni (2 at 2.44 and 2 at 2.71 Å)", "Fe2": "8 Fe (4 at 2.44, 2 at 2.50 and 2 at 2.77 Å) and 4 Cr (2 at 2.51 and 2 at 2.78 Å)", "Ni": "4 Cr (2 at 2.42 and 2 at 2.69 Å), 4 Ni at 2.44 Å and 4 Fe (2 at 2.44 and 2 at 2.71 Å)"}, "lowest_mixture_of_other_formulas": [{"formula": "FeNi", "space_group": "P4/mmm", "share_of_atoms": 0.429, "formation_energy_eV_per_atom": -0.105, "structure_is_from": "the Materials Project"}, {"formula": "Fe8Ni", "space_group": "I4/mmm", "share_of_atoms": 0.321, "formation_energy_eV_per_atom": -0.044, "structure_is_from": "Alexandria"}, {"formula": "Cr", "share_of_atoms": 0.25}], "energy_above_that_mixture_meV_per_atom": 189}, "structure": {"cell": {"a": 3.014, "b": 3.829, "c": 7.829}, "sites": [["Cr", "2a", 0, 0, 0], ["Fe", "2a", 0, 0, 0.488], ["Fe", "2b", 0, 0.5, 0.743], ["Ni", "2b", 0, 0.5, 0.2421]], "relaxed_in": "r²SCAN", "before_relaxation": {"source": "a calculated one from the Alexandria database", "space_group": "Cmm2", "cell": {"a": 2.997, "b": 3.848, "c": 7.846}, "sites": [["Cr", "2a", 0, 0, 0], ["Fe", "2a", 0, 0, 0.4945], ["Fe", "2b", 0, 0.5, 0.7479], ["Ni", "2b", 0, 0.5, 0.2462]]}}, "notes_on_the_results": {"notes": ["Another structure of this formula, one from Alexandria in space group I4/mmm, lies 99 meV per atom below the crystal. That structure has a formation energy of 0.031 eV per atom and 11.7 Å³ per atom, and is listed with 4 atoms in its primitive cell. On its own mesh of k-points, that structure's gap is zero in r²SCAN."]}, "run_times": {"relaxation_and_ground_state": ["The learned potential PET-OMat, first guess at the structure, which DFT may not use (4 atoms): 5 s on 4 vCPUs (AMD EPYC).", "r²SCAN single point, 3 runs (4 atoms, spin-polarised): from 35 s (192 k-points) to 6.7 min (960 k-points, light settings) on 4 vCPUs (Intel Xeon), summing to 13 min.", "r²SCAN relaxation, 9 runs (spin-polarised): from 15 s (8 atoms, 432 k-points, 4 steps) to 2.1 min (16 atoms, 216 k-points, 20 steps) on 16 vCPUs, summing to 7.8 min.", "r²SCAN single point, 21 runs (light settings): from 16 s (4 atoms, 1,024 k-points) to 48 s (8 atoms, 512 k-points, spin-polarised) on 4 vCPUs (Intel Xeon), summing to 12 min.", "r²SCAN single point, 6 runs (spin-polarised): from 12 s (8 atoms, 512 k-points, light settings) to 65 s (16 atoms, 256 k-points, light settings) on 16 vCPUs, summing to 4.0 min.", "r²SCAN single point with band energies (4 atoms, 4,608 k-points, bands at 726 k-points, spin-polarised): 56 s on 16 vCPUs (Intel Xeon).", "Together these used 5.1 vCPU-hours."]}}